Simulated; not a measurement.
{"formula": "MgHgO2", "space_group": "R-3m", "property": "doping limits", "method": {"name": "r²SCAN supercells of the charged native defects, at one k-point, corrected for their size, and set against HSE06's band edges", "program": "VASP 6.6.1, with our DFT code for the band edges and the permittivity, and pydefect 0.10.1 for the correction", "known_error": "Where two crystals' limits differed by 0.75 eV or more, the one with the lower value had reached the higher measured carrier density in 26 of 26 p-type pairs, mostly against three oxides, and 36 of 47 n-type ones, and in wide gaps the limits can be too hopeful by 0.7 eV or more."}, "notes": ["The limits are from vacancies of Mg, Hg and O; interstitial Mg, Hg and O; the antisites O on Mg, O on Hg, Mg on O and Hg on O. Net charges are in brackets, with any spin. With its electrons paired, each is taken at its usual charges, or, if it has none, at growing charges of both signs, up to one that is too great for it, and beyond 4 only as far as its ions' full charges lead. Unpaired electrons are tried where one of those states has a level for them. A listed state needn't be the defect's stable one anywhere in the gap, and at a high charge may include carriers that the host traps beside it. The supercell has 64 atoms, and its images lie 9.5 Å apart. There, at one mean-value k-point, away from Γ, VASP relaxed 65 defect structures with PBEsol, and then, with r²SCAN, each defect's best at each charge that it held. A relaxation stops, often at its first step in the second functional, once it is predicted to gain under 4 meV more in the first or 8 meV in the second, and that gain is counted. One that runs out of steps may have up to 50 meV left. The size correction (after Kumagai and Oba) uses a static permittivity of 7.3 to 9.9 by axis.", "A limit is the Fermi level at which the first of these native defects costs nothing, and says nothing of whether a dopant dissolves or is shallow.", "The remaining notes are on the crystal's structure and ground state.", "The gap in r²SCAN is typically 20 to 30% too narrow, by our tests.", "With spin–orbit coupling a gap in r²SCAN is usually too narrow, so it needn't be nearer the real one than the gap without."], "caution": "Some of these results are doubtful; see the notes after them.", "structure": {"cell": {"a": 3.199, "c": 18.042}, "sites": [["Mg", "3a", 0, 0, 0], ["Hg", "3b", 0, 0, 0.5], ["O", "6c", 0, 0, 0.3905]], "relaxed_in": "r²SCAN", "starting_structure": "a calculated one, made by putting other elements into a structure from the Materials Project or the Crystallography Open Database and relaxing it with the learned potential PET-OMat"}, "values": {"host_band_gap_eV": 3.21, "p_type_limit_above_valence_band_eV": -0.07, "n_type_limit_below_conduction_band_eV": -0.5, "growth_for_these_limits": "the one that needs the least gas", "are_only_lower_bounds": true}, "ground_state": {"method": "r²SCAN", "program": "our DFT code", "energy_above_hull_meV_per_atom": 0, "magnetic_order": "none"}, "notes_on_the_results": {"notes": ["Aligned by the mean electrostatic potential, HSE06's valence-band top lies 0.79 eV below r²SCAN's, and its conduction-band bottom 0.02 eV above r²SCAN's, whose gap is 2.40 eV with the supercell's settings. These values leave out spin–orbit coupling, which narrows the ground state's gap by 0.13 eV. The chemical potentials are bounded by the crystal's competing phases, calculated in our DFT code with r²SCAN at 0 K, and by O₂ at 1000 K and 1 bar, with free energies from CODATA and the NIST-JANAF tables. Any lower form of its own formula is ignored.", "p-type limit: −0.07 eV, counted from the valence-band top into the gap, and so inside the band. Only with the Fermi level there would the O vacancy (2+) cost nothing. In a gap this wide, the error in that edge leaves it open whether p-type doping is hindered. This is with chemical potentials, counted from the elements at 0 K, of −5.13 eV for Mg, 0.00 eV for Hg and −0.81 eV for O, in equilibrium with elemental Hg and solid MgO from the Materials Project. By these energies the crystal can't form from O₂ at 1000 K and 1 bar (−1.10 eV for O), so the growth that needs the least of that gas is taken, whether or not it is the best. For p-type doping it is usually the worst.", "In that growth, with the Fermi level at the valence-band top, the formation energies, in the order in which the donors would pin it, are 0.14 eV for the O vacancy (2+), 0.17 eV for the O vacancy (+, spin 1/2), 0.94 eV for interstitial Mg (2+), 1.01 eV for Hg on O (2+), 1.39 eV for interstitial Hg (2+), 2.68 eV for Mg on O (3+, spin 1/2), 3.80 eV for Mg on O (4+), 2.73 eV for Mg on O (2+), 1.70 eV for O on Hg (+, spin 1/2), 5.41 eV for O on Mg (2+), 2.99 eV for Hg on O (+, spin 1/2), 3.26 eV for interstitial Mg (+, spin 1/2), 3.38 eV for interstitial Hg (+, spin 1/2) and 5.26 eV for O on Mg (+, spin 3/2). Where a defect costs more at a greater charge, by these energies it never takes that charge with the Fermi level in the gap. Around the O vacancy (2+), its nearest Hg (at first 1.98 Å away) moves by under 0.05 Å on average, and its 3 nearest Mg (at first 2.12 Å away) move about 0.25 Å outwards.", "n-type limit: −0.50 eV, counted from the conduction-band bottom into the gap, and so inside the band. Only with the Fermi level there would the Hg vacancy (2−) cost nothing. This is in the same growth.", "In that growth, with the Fermi level at the conduction-band bottom, the formation energies, in the order in which the acceptors would pin it, are 1.01 eV for the Hg vacancy (2−), 1.32 eV for the Mg vacancy (2−), 1.63 eV for interstitial O (2−), 1.73 eV for O on Hg (2−), 1.67 eV for the Hg vacancy (−, spin 1/2), 2.00 eV for O on Hg (−, spin 1/2), 8.13 eV for Mg on O (4−), 4.18 eV for O on Mg (2−), 2.31 eV for interstitial O (−, spin 1/2), 7.38 eV for Mg on O (3−, spin 1/2), 2.90 eV for the Mg vacancy (−, spin 1/2), 5.88 eV for Hg on O (2−), 6.76 eV for Mg on O (2−), 4.53 eV for O on Mg (−, spin 1/2) and 6.81 eV for Mg on O (−, spin 1/2). Where a defect costs more at a greater charge, by these energies it never takes that charge with the Fermi level in the gap. Around the Hg vacancy (2−), its 2 nearest O (at first 1.98 Å away) move about 0.05 Å inwards.", "HSE06 often falls short in a gap this wide. DD-RSH-CAM, a hybrid whose exact exchange follows the crystal's screening in r²SCAN, puts the band edges 4.3 eV apart, by our DFT code and without spin–orbit coupling. In oxides that is often 0.5 eV or more too wide. With its edges in place of HSE06's, the same defects would give a p-type limit of 0.82 eV and an n-type limit of −0.30 eV. In our tests on four oxides and nitrides, published n-type limits lay within about 0.2 eV of DD-RSH-CAM's, and three p-type ones between the two hybrids'.", "O on Mg (4+), O on Mg (3+), O on Hg (2+), Hg on O (4+) and Hg on O (3+) are left out, since each doesn't hold that charge here, and takes electrons from the valence band or from distant atoms. O on Mg (4−), O on Mg (3−), O on Hg (4−), O on Hg (3−), Hg on O (4−), Hg on O (−) and Hg on O (3−) are left out, since each doesn't hold that charge here, and gives electrons to the conduction band or to distant atoms. Whether a defect holds a charge was tested only in PBEsol or r²SCAN, so a state that is left out might be held with the Fermi level between r²SCAN's band edge and HSE06's. The p-type limit lies beyond r²SCAN's own band edge, so such a state could pin the Fermi level sooner. A hole or an electron in a wide orbital that is made of a band's own states is taken to move with that band's edge from r²SCAN to HSE06. The formation energies above include that change, which is 0.04 eV for Hg on O (2−).", "A separate study of Hg on Mg found a state at a charge of +2 that isn't counted here. In the same growth it would put the p-type limit at 0.24 eV, so the one that is given may be too hopeful."]}, "run_times": {"this_property": ["Our DFT code, r²SCAN single point (4 atoms, 196 k-points): 3 s on 4 vCPUs (AMD EPYC 9R45).", "Our DFT code, HSE06 single point with band energies (4 atoms, 196 k-points, bands at 3 k-points): 15 s on 16 vCPUs (Intel Xeon).", "Our DFT code, r²SCAN single point with band energies (4 atoms, 432 k-points, bands at 4 k-points): 4 s on 4 vCPUs (Intel Xeon 6975P-C).", "Our DFT code, r²SCAN DFPT Γ-point phonons, permittivity and Born charges with their ground state (4 atoms, 338 k-points, further k-points of its own for the field's response): 25 s on 4 vCPUs (Intel Xeon 6975P-C).", "pydefect, finite-size charge corrections, 96 runs: 1 to 3 s each on 4 vCPUs (AMD EPYC), summing to 3.3 min.", "Our DFT code, r²SCAN DFPT permittivity and Born charges with their ground state (4 atoms, 338 k-points, further k-points of its own for the field's response): 3 s on one H100 GPU.", "Our DFT code, RPA@r²SCAN dielectric matrix at one q-point with its ground state (4 atoms, 16 k-points, 478 empty bands, 150 eV screening cutoff): 4 s on 4 vCPUs (AMD EPYC).", "Our DFT code, DD-RSH-CAM single point (4 atoms, 196 k-points): 9 s on 16 vCPUs (Intel Xeon 6975P-C).", "Our DFT code, DD-RSH-CAM's screened stand-in single point with band energies (4 atoms, 196 k-points, bands at 3 k-points): 25 s on 16 vCPUs (Intel Xeon).", "Its runs, timed or not, include those on the perfect crystal, and any on an element, but not those behind its hull of competing phases."]}}